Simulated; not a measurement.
{"formula": "U4As3N4", "space_group": "Amm2", "property": "band gap", "method": {"name": "HSE06, without phonons or spin–orbit coupling", "program": "dft", "known_error": "In our tests HSE06 left no gap in two magnets that are measured to have one of about 1 eV or more."}, "notes": ["The calculation keeps the crystal's symmetry, so it could miss a gap that needs orbitals or charges to order, or atoms to pair.", "The remaining notes are on the crystal's structure and ground state.", "A partly filled 5f shell has several states in r²SCAN, and a calculation can end in one that is up to 0.1 eV per atom above the lowest, with another gap and another ranking of the magnetic orders. In our tests, r²SCAN's volumes for metals with moments on uranium ran from 4% too small to 7% too large. In our tests against measurement, r²SCAN bound U₂N₃ too strongly, by 0.12 to 0.15 eV per atom, though it had UN's formation energy right.", "DFT can miss strong correlation in the 5f bands of uranium, so the real states at the Fermi level may be quite different.", "r²SCAN can give a metal moments that are too large, or that the real one lacks, and can choose the wrong order."], "caution": "The crystal's structure or ground state is in some doubt; see the notes after the results.", "values": {"band_gap_eV": 0.0}, "structure": {"cell": {"a": 7.905, "b": 3.88, "c": 12.553}, "sites": [["U", "2a", 0, 0, 0], ["U", "2b", 0.5, 0, 0.0112], ["U", "4c", 0.24, 0, 0.6875], ["As", "2a", 0, 0, 0.3177], ["As", "4c", 0.328, 0, 0.3616], ["N", "2a", 0, 0, 0.5905], ["N", "2b", 0.5, 0, 0.6109], ["N", "4c", 0.2483, 0, 0.0952]], "relaxed_in": "r²SCAN", "starting_structure": "a guess, made by putting other elements into another crystal's structure, and relaxing or resizing it with learned potentials"}, "ground_state": {"method": "r²SCAN", "program": "dft", "energy_above_hull_meV_per_atom": 0, "band_gap_eV": 0.0, "band_gap_with_spin_orbit_eV": 0.0, "magnetic_order": "ferromagnetic"}, "notes_on_the_results": {"notes": ["Neither spin has a gap at the Fermi level in HSE06.", "The remaining notes are on the crystal's structure and ground state.", "The ground state's moments on uranium are the spins alone, without the orbital moments that spin–orbit coupling brings. The real moments on uranium, and their order, may be quite different, and in many such metals they vanish.", "Spin–orbit coupling takes the ground state's density of states at the Fermi level from 0.51 to 0.70 per eV per atom. So large a change may come from a sharp peak, and is then unreliable."]}, "run_times": {"this_property": ["HSE06 single point with band energies (11 atoms, 96 k-points, bands at 6 k-points, spin-polarised): 39 min on 16 vCPUs (Intel Xeon).", "PBEsol+U single point, 3 runs (11 atoms, 12 k-points, spin-polarised): 31 s to 1.8 min each on 4 vCPUs (Intel Xeon), summing to 3.0 min.", "PBEsol+U search for the lowest filling of the orbitals (11 atoms, 12 k-points, spin-polarised, light settings): 8.0 min on 4 vCPUs (Intel Xeon).", "HSE06 single point with band energies, with its SCF unconverged, 2 runs (11 atoms, 96 k-points, bands at 6 k-points, spin-polarised): 2.0 to 7.9 min each on 16 vCPUs.", "Together these used 14 vCPU-hours."]}}